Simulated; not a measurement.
{"formula": "Li3CuB3O7", "space_group": "P-1", "property": "electric field gradients and quadrupole couplings", "method": {"name": "r²SCAN+U (U = 3 eV on Cu)", "program": "dft", "known_error": "In our tests on 74 crystals, none a known magnet or with a U, 83 quadrupole couplings lay typically 10% from the measured ones, but small ones can be far off, and in four salts with nearly degenerate d orbitals Fe's Mössbauer splittings were mostly 1.6 to 3 times too large."}, "notes": ["The gradients are for atoms at rest. Vzz is the tensor's principal value of largest size. A coupling is the size of eQVzz/h, for the isotope's tabulated quadrupole moment Q (Stone, IAEA, INDC(NDS)-0833, 2021). A site's number counts its element's sites in the structure's order.", "The gradients are those of the magnetic state, whose order, uneven filling of the orbitals or slight distortion can give a site a gradient or an asymmetry that the structure's symmetry forbids. Where it makes a site's atoms differ, the largest is given. An NQR line leaves out the hyperfine field of that order, which would split it.", "The remaining notes are on the crystal's structure and ground state.", "In our tests on ten oxides and oxychlorides of divalent Cu, the gap in r²SCAN with a U missed measured ones by 0.4 eV on average, and was from 1.0 too narrow to 0.4 too wide.", "r²SCAN+U can choose the wrong magnetic order, or give one to a crystal that really has none."], "caution": "Some of these results are doubtful; see the notes after them.", "structure": {"cell": {"a": 3.284, "b": 8.759, "c": 9.455, "alpha": 84.47, "beta": 88.41, "gamma": 85.16}, "sites": [["Li", "2i", 0.0136, 0.0906, 0.1385], ["Li", "2i", 0.0318, 0.7464, 0.4566], ["Li", "2i", 0.4862, 0.9729, 0.3673], ["Cu", "2i", 0.3996, 0.3392, 0.037], ["B", "2i", 0.0553, 0.2098, 0.8034], ["B", "2i", 0.2314, 0.4869, 0.7513], ["B", "2i", 0.4457, 0.7473, 0.6634], ["O", "2i", 0.0245, 0.9069, 0.2718], ["O", "2i", 0.092, 0.3522, 0.7148], ["O", "2i", 0.0983, 0.1976, 0.9466], ["O", "2i", 0.2645, 0.6074, 0.6476], ["O", "2i", 0.3321, 0.5007, 0.8857], ["O", "2i", 0.4802, 0.2022, 0.2078], ["O", "2i", 0.4878, 0.1673, 0.4597]], "relaxed_in": "r²SCAN+U (U = 3 eV on Cu)", "starting_structure": "a calculated one from the Materials Project"}, "values": {"sites": {"Li1": {"Vzz_1e21_V_per_m2": -0.2, "asymmetry": 0.37, "isotope": "7Li", "quadrupole_coupling_size_MHz": 0.193, "highest_NQR_line_MHz": 0.099}, "Li2": {"Vzz_1e21_V_per_m2": 0.094, "asymmetry": 0.99, "isotope": "7Li", "quadrupole_coupling_size_MHz": 0.091, "highest_NQR_line_MHz": 0.053}, "Li3": {"Vzz_1e21_V_per_m2": -0.088, "asymmetry": 0.63, "isotope": "7Li", "quadrupole_coupling_size_MHz": 0.085, "highest_NQR_line_MHz": 0.045}, "Cu": {"Vzz_1e21_V_per_m2": -10.7, "asymmetry": 0.08, "Vzz_axis": "at 87° to its shortest bond (to O)", "isotope": "63Cu", "quadrupole_coupling_size_MHz": 56.9, "highest_NQR_line_MHz": 28.5}, "B1": {"Vzz_1e21_V_per_m2": 2.53, "asymmetry": 0.65, "isotope": "11B", "quadrupole_coupling_size_MHz": 2.48, "highest_NQR_line_MHz": 1.32}, "B2": {"Vzz_1e21_V_per_m2": 2.56, "asymmetry": 0.09, "isotope": "11B", "quadrupole_coupling_size_MHz": 2.51, "highest_NQR_line_MHz": 1.26}, "B3": {"Vzz_1e21_V_per_m2": 2.61, "asymmetry": 0.51, "isotope": "11B", "quadrupole_coupling_size_MHz": 2.56, "highest_NQR_line_MHz": 1.34}, "O1": {"Vzz_1e21_V_per_m2": -6.03, "asymmetry": 0.63, "isotope": "17O", "quadrupole_coupling_size_MHz": 3.73, "highest_NQR_line_MHz": 1.05}, "O2": {"Vzz_1e21_V_per_m2": 8.61, "asymmetry": 0.35, "isotope": "17O", "quadrupole_coupling_size_MHz": 5.33, "highest_NQR_line_MHz": 1.56}, "O3": {"Vzz_1e21_V_per_m2": 5.74, "asymmetry": 0.7, "isotope": "17O", "quadrupole_coupling_size_MHz": 3.55, "highest_NQR_line_MHz": 0.987}, "O4": {"Vzz_1e21_V_per_m2": 8.53, "asymmetry": 0.5, "isotope": "17O", "quadrupole_coupling_size_MHz": 5.28, "highest_NQR_line_MHz": 1.52}, "O5": {"Vzz_1e21_V_per_m2": 4.16, "asymmetry": 0.63, "isotope": "17O", "quadrupole_coupling_size_MHz": 2.58, "highest_NQR_line_MHz": 0.725}, "O6": {"Vzz_1e21_V_per_m2": 6.16, "asymmetry": 0.72, "isotope": "17O", "quadrupole_coupling_size_MHz": 3.81, "highest_NQR_line_MHz": 1.06}, "O7": {"Vzz_1e21_V_per_m2": -6.24, "asymmetry": 0.56, "isotope": "17O", "quadrupole_coupling_size_MHz": 3.86, "highest_NQR_line_MHz": 1.1}}}, "ground_state": {"method": "r²SCAN+U", "program": "dft", "energy_above_hull_meV_per_atom": 24, "magnetic_order": "antiferromagnetic"}, "notes_on_the_results": {"notes": ["By Löwdin's projections, Cu's d orbitals hold 9.27 electrons, and dxy + dx²−y² − (dxz + dyz)/2 − dz² is −0.65, with z along the axis of Vzz. These counts move charge from anions to cations, so they compare only between sites with like neighbours, and to about 0.03 electron. A positive imbalance makes Vzz more positive, but uneven p orbitals, which aren't counted, often outweigh it.", "Where the asymmetry is near 1, Vzz's sign and axis say little.", "The remaining notes are on the crystal's structure and ground state.", "The electrons with a U may settle in several states, and this is the lowest that a search found in this cell."]}, "run_times": {"this_property": ["r²SCAN+U single point with electric field gradients (56 atoms, 81 k-points, spin-polarised): 71 s on 16 vCPUs (AMD EPYC).", "r²SCAN+U single point (56 atoms, 81 k-points, spin-polarised): 94 s on 16 vCPUs (AMD EPYC).", "Together these used 44 vCPU-minutes."]}}